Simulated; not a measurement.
{"formula": "Cs4(O2)6Br", "space_group": "Im-3", "property": "effective masses", "method": {"name": "r²SCAN without spin–orbit coupling or phonons, as the bare bands' conductivity masses, averaged over each edge's carriers at 300 K", "program": "The DFT code and BoltzTraP2 26.3.1"}, "notes": ["The distance to the next band is the least at one k-point, among the states within 0.1 eV of the edge.", "A density-of-states mass is that of one band with both spins which would hold as many carriers.", "The moments are held in their order, which a real crystal may have lost at 300 K. Another order, even of nearly the same energy, can halve or double a heavy mass.", "The remaining notes are on the crystal's structure and ground state.", "r²SCAN can choose the wrong magnetic order, or give one to a crystal that really has none."], "caution": "Some of these results are doubtful; see the notes after them.", "values": {"electron_mass_mₑ": 3.8, "electron_density_of_states_mass_mₑ": 2.8, "effective_density_of_conduction_states_at_300_K_per_cm3": 1.2e+20, "conduction_bottom_at": "H", "distance_to_the_next_conduction_band_of_its_spin_eV": 0.01, "distance_to_the_conduction_bottom_of_the_other_spin_eV": 0.62, "hole_mass_mₑ": 2.7, "hole_density_of_states_mass_mₑ": 2.9, "effective_density_of_valence_states_at_300_K_per_cm3": 1.2e+20, "valence_top_at": "H", "distance_to_the_next_valence_band_of_its_spin_eV": 0.0, "distance_to_the_valence_top_of_the_other_spin_eV": 0.43}, "structure": {"cell": {"a": 9.184}, "sites": [["Cs", "8c", 0.25, 0.25, 0.25], ["Br", "2a", 0, 0, 0], ["O", "24g", 0, 0.1111, 0.4313]], "relaxed_in": "r²SCAN", "starting_structure": "a calculated one from the Alexandria database"}, "ground_state": {"method": "r²SCAN", "program": "dft", "energy_above_hull_meV_per_atom": 45, "magnetic_order": "ferromagnetic", "kind_of_order_is_decided_in_this_method": false}, "notes_on_the_results": {"notes": ["Three bands of one spin meet at the valence top, to within 5 meV.", "The gap of these bands, 0.61 eV, is well under HSE06's, 1.31, so their edges may be other states than the real ones, or have other shapes.", "The remaining notes are on the crystal's structure and ground state.", "The magnetic order is undecided, since the lowest states are too close to rank with confidence.", "Where a spin is spread over several atoms, as here, the gap in r²SCAN was typically about half of HSE06's in our tests."], "on_the_method": {"known_error": "We have no test on magnets or on bands as narrow as its electrons', whose masses depend strongly on the functional, and whose real carriers often hop as small polarons."}}, "run_times": {"this_property": ["r²SCAN single point with band energies, 5 runs (17 atoms, 108 k-points, spin-polarised): from 7 s (bands at 18 k-points) to 54 s (bands at 320 k-points) on 16 vCPUs, summing to 1.8 min.", "BoltzTraP2, band interpolation and Boltzmann transport (17 atoms, 9 bands, 84 irreducible k-points): 4 s on 4 vCPUs (AMD EPYC).", "Together these used 30 vCPU-minutes."]}}